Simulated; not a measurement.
{"formula": "Cs4IrO6", "space_group": "R-3c", "property": "band gap", "method": {"name": "HSE06, without phonons or spin–orbit coupling", "program": "dft", "known_error": "In our one test on a magnet of a 4d or 5d metal HSE06's gap was about 2 eV wider than the measured one, and in 44 magnetic insulators of 3d metals it missed by 0.7 eV on average."}, "notes": ["The least direct gap is taken within one spin.", "HSE06's band edges were sought on its k-mesh, at points where the ground state's bands lie at or near their edges, and where its own levels pointed to a narrower gap. So a place that symmetry doesn't fix is usually taken from those bands, and is only rough.", "HSE06 with spin–orbit coupling isn't set up here for magnets.", "Spin–orbit coupling, which is left out, may change this gap.", "An atomic sphere holds only a third to three quarters of a 4d or 5d ion's spin.", "Coordinates of k are in the reciprocal axes of the conventional cell.", "The remaining notes are on the crystal's structure and ground state.", "Without a U, r²SCAN can turn an insulating oxide or halide with moments into a metal.", "The magnetic orders were compared without spin–orbit coupling, which is strong on Ir, and can change which is lowest.", "r²SCAN can give a metal moments that are too large, or that the real one lacks, and can choose the wrong order."], "caution": "Some of these results are doubtful; see the notes after them.", "values": {"band_gap_eV": 1.13, "gap_type": "indirect", "valence_top_at": "near k = (0, 0.69, 0.51)", "conduction_bottom_at": "Γ", "least_direct_gap_eV": 1.23, "least_direct_gap_at": "near k = (0.25, 0.25, 0)", "band_gap_with_spin_orbit_eV": null, "sizes_of_the_largest_moments_within_atomic_spheres_μB": {"Ir": 0.4, "O": 0.29}}, "structure": {"cell": {"a": 10.955, "c": 14.122}, "sites": [["Cs", "6a", 0, 0, 0.25], ["Cs", "18e", 0.3596, 0, 0.25], ["Ir", "6b", 0, 0, 0], ["O", "36f", 0.0118, 0.1455, 0.4226]], "relaxed_in": "r²SCAN", "starting_structure": "a calculated one from the Alexandria database"}, "ground_state": {"method": "r²SCAN", "program": "dft", "energy_above_hull_meV_per_atom": 32, "band_gap_eV": 0.0, "band_gap_with_spin_orbit_eV": 0.0, "magnetic_order": "ferromagnetic", "kind_of_order_is_decided_in_this_method": false}, "notes_on_the_results": {"notes": ["Both edges belong to the majority spin.", "HSE06 can hold up moments and open a false gap in a compound of a 4d or 5d metal that is really a metal, as many ruthenates and molybdates are.", "The structure was relaxed as a metal's, since r²SCAN leaves it no gap.", "The remaining notes are on the crystal's structure and ground state.", "The magnetic order is undecided, since the lowest states are too close to rank with confidence.", "A distortion to a lower symmetry shifts atoms by up to 0.04 Å, which is averaged out in the structure that is given.", "The ground state's Fermi level lies about 0.2 eV above a gap of about 0.6 eV, with 2 electrons between them for every 22 atoms."]}, "run_times": {"this_property": ["HSE06 single point with band energies, 2 runs (22 atoms, 32 k-points, spin-polarised): 2.5 min (bands at 9 k-points) and 3.3 min (bands at 7 k-points) on 32 vCPUs (Intel Xeon)."]}}